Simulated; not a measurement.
{"material": "In₀.₁₂₅Al₀.₈₇₅N/GaN on GaN(10−10)", "family": "junctions of wurtzite nitrides and oxides", "design": {"substrate": "GaN", "face": "10-10", "first": "In0.125Al0.875N", "second": "GaN"}, "junction": "In₀.₁₂₅Al₀.₈₇₅N/GaN on GaN(10−10)", "substrate": "GaN", "face": "10-10", "method": "VASP. Each layer is strained to the substrate's lattice and relaxed in r²SCAN+rVV10. Its band edges are HSE06's, plus the shift that spin–orbit coupling gives the valence edge in r²SCAN. A superlattice of the two, relaxed in r²SCAN, lines them up. An alloy's conduction edge is the centre of its lowest unfolded valley.", "check_against_measurements": {"summary": "Against ten measured wurtzite junctions, all with GaN or ZnO as one side, changes in the barrier for holes were worse than predicting none. That comes from ScAlN on GaN, which missed a second-hand value (Jin et al., 2020, as quoted by Lonergan et al., 2026) by 0.79 eV. Our DFT code gives the same barrier within 0.01, and the cause is unchecked. Scandium was left out of these rules after that was seen. The other nine missed by 0.07 on average, where their measured barriers average only 0.11 and none is over 0.25, so they miss the bar too. Of four barriers for electrons, two came out at about half the measured value, and one at over twice it. Larger barriers are unchecked, and the gaps weren't scored.", "properties": {"barrier for electrons": {"bar": "missed, with only four measured junctions against the six needed, which were 0.18 eV off on barriers that average 0.33", "least_change_taken_as_resolved": "0.35 eV"}, "barrier for holes": {"bar": "missed, with an error in a change of 0.25 eV, or 0.09 without one junction with scandium, where predicting no change has 0.17 and the bar is half of that", "least_change_taken_as_resolved": "0.35 eV"}}, "failed": {"barrier for holes, counting one junction with scandium, which was then left out of the family": "an error in a change of 0.25 eV, against a bar of 0.09 and 0.17 for predicting no change"}}, "limits": "The atoms are at rest and the interfaces abrupt. Each layer is taken as coherent and uniform, whether or not it could be grown so. This method's gaps are mostly too small, by up to about 0.3 eV in cubic III–V compounds, 0.5 in cubic II–VI ones and 0.9 in ZnO, so it can close a narrow gap that is really open. An alloy's small cell can split its top valence bands without any strain, which lifts its valence edge. The small cell also mixes the valleys, so the conduction edge can lie 0.3 eV above the cell's lowest level, and is then uncertain by about 0.1.", "definition": "A barrier is the step in energy that a carrier meets in passing from the first layer into the second, as the mean of the superlattice's two interfaces. For electrons it is the second layer's conduction edge less the first's, and for holes the first layer's valence edge less the second's.", "barriers_eV": {"HSE06": {"electrons": -0.514, "holes": -0.4}, "HSE06 with spin–orbit coupling": {"electrons": -0.514, "holes": -0.403}}, "alignment_as_calculated": "of type I, with both carriers in the second layer", "first_layer": {"material": "In0.125Al0.875N", "cell": "one special quasirandom structure of 32 atoms", "unstrained_a_by_Vegards_law_A": 3.157, "mean_strain_in_plane_percent": 1.56, "strain_along_growth_axis_percent": -0.93, "mean_tensile_stress_in_plane_GPa": 5.9, "mean_bond_lengths_A": {"Al–N": 1.915, "In–N": 2.104}, "band_gap_eV": {"HSE06": 4.138, "HSE06 with spin–orbit coupling": 4.139}, "HSE06_valleys_above_conduction_edge_eV": {"Γ": [0.0], "U": [1.44, 1.43, 1.44], "K": [1.73], "M": [2.34, 2.3, 2.34]}, "r2SCAN_splitting_of_top_two_valence_bands_by_strain_and_the_cells_low_symmetry_eV": 0.182, "structure_before_relaxing": {"cell_A": [[10.362, 0.0, 0.0], [0.0, 6.364, 0.0], [0.0, -3.182, 5.418]], "symbols": ["In", "N", "Al", "N", "Al", "N", "In", "N", "Al", "N", "Al", "N", "Al", "N", "Al", "N", "Al", "N", "Al", "N", "Al", "N", "Al", "N", "Al", "N", "Al", "N", "Al", "N", "Al", "N"], "positions_A": [[1.295, 0.0, 1.806], [3.238, 0.0, 1.806], [3.886, 1.591, 0.903], [0.648, 1.591, 0.903], [1.295, -1.591, 4.515], [3.238, -1.591, 4.515], [3.886, 0.0, 3.612], [0.648, 0.0, 3.612], [1.295, 3.182, 1.806], [3.238, 3.182, 1.806], [3.886, 4.773, 0.903], [0.648, 4.773, 0.903], [1.295, 1.591, 4.515], [3.238, 1.591, 4.515], [3.886, 3.182, 3.612], [0.648, 3.182, 3.612], [6.476, 0.0, 1.806], [8.419, 0.0, 1.806], [9.067, 1.591, 0.903], [5.829, 1.591, 0.903], [6.476, -1.591, 4.515], [8.419, -1.591, 4.515], [9.067, 0.0, 3.612], [5.829, 0.0, 3.612], [6.476, 3.182, 1.806], [8.419, 3.182, 1.806], [9.067, 4.773, 0.903], [5.829, 4.773, 0.903], [6.476, 1.591, 4.515], [8.419, 1.591, 4.515], [9.067, 3.182, 3.612], [5.829, 3.182, 3.612]]}, "structure_after_relaxing": {"cell_A": [[10.362, 0.0, 0.0], [0.0, 6.364, 0.0], [0.0, -3.182, 5.417]], "symbols": ["In", "N", "Al", "N", "Al", "N", "In", "N", "Al", "N", "Al", "N", "Al", "N", "Al", "N", "Al", "N", "Al", "N", "Al", "N", "Al", "N", "Al", "N", "Al", "N", "Al", "N", "Al", "N"], "positions_A": [[1.288, -0.0, 1.783], [3.412, -0.0, 1.668], [3.922, 1.598, 0.891], [0.554, 1.726, 0.853], [1.225, -1.593, 4.529], [3.148, -1.713, 4.589], [3.957, 0.0, 3.671], [0.573, 0.0, 3.757], [1.268, 3.182, 1.794], [3.249, 3.182, 1.794], [3.922, 4.766, 0.891], [0.554, 4.638, 0.853], [1.225, 1.593, 4.529], [3.148, 1.713, 4.589], [3.845, 3.182, 3.632], [0.631, 3.182, 3.611], [6.521, -0.0, 1.772], [8.455, -0.0, 1.781], [9.025, 1.614, 0.899], [5.865, 1.6, 0.891], [6.53, -1.615, 4.51], [8.435, -1.614, 4.504], [9.013, 0.0, 3.629], [6.09, -0.0, 3.618], [6.464, 3.182, 1.805], [8.384, 3.182, 1.808], [9.025, 4.75, 0.899], [5.865, 4.764, 0.891], [6.53, 1.615, 4.51], [8.435, 1.614, 4.504], [9.06, 3.182, 3.604], [5.813, 3.182, 3.621]]}}, "second_layer": {"material": "GaN", "cell": "four atoms", "unstrained_a_by_Vegards_law_A": 3.182, "mean_strain_in_plane_percent": 0.0, "strain_along_growth_axis_percent": -0.0, "mean_tensile_stress_in_plane_GPa": 0.0, "mean_bond_lengths_A": {"Ga–N": 1.947}, "band_gap_eV": {"HSE06": 3.224, "HSE06 with spin–orbit coupling": 3.222}, "HSE06_valleys_above_conduction_edge_eV": {"Γ": [-0.0], "U": [2.18, 2.18, 2.18], "K": [3.11], "M": [3.15, 3.15, 3.15]}, "r2SCAN_splitting_of_top_two_valence_bands_eV": 0.004, "structure_before_relaxing": {"cell_A": [[5.181, 0.0, 0.0], [0.0, 3.182, 0.0], [0.0, -1.591, 2.756]], "symbols": ["Ga", "N", "Ga", "N"], "positions_A": [[1.295, 0.0, 1.837], [3.238, 0.0, 1.837], [3.886, 1.591, 0.919], [0.648, 1.591, 0.919]]}, "structure_after_relaxing": {"cell_A": [[5.181, 0.0, 0.0], [0.0, 3.182, 0.0], [0.0, -1.591, 2.756]], "symbols": ["Ga", "N", "Ga", "N"], "positions_A": [[1.291, 0.0, 1.837], [3.243, 0.0, 1.837], [3.881, 1.591, 0.919], [0.652, 1.591, 0.919]]}}, "superlattice_before_relaxing": {"cell_A": [[10.362, 0.0, 0.0], [0.0, 6.364, 0.0], [0.0, 0.0, 21.857]], "symbols": ["In", "N", "Al", "N", "Al", "N", "In", "N", "Al", "N", "Al", "N", "Al", "N", "Al", "N", "Al", "N", "Al", "N", "Al", "N", "Al", "N", "Al", "N", "Al", "N", "Al", "N", "Al", "N", "In", "N", "Al", "N", "Al", "N", "In", "N", "Al", "N", "Al", "N", "Al", "N", "Al", "N", "Al", "N", "Al", "N", "Al", "N", "Al", "N", "Al", "N", "Al", "N", "Al", "N", "Al", "N", "Ga", "N", "Ga", "N", "Ga", "N", "Ga", "N", "Ga", "N", "Ga", "N", "Ga", "N", "Ga", "N", "Ga", "N", "Ga", "N", "Ga", "N", "Ga", "N", "Ga", "N", "Ga", "N", "Ga", "N", "Ga", "N", "Ga", "N", "Ga", "N", "Ga", "N", "Ga", "N", "Ga", "N", "Ga", "N", "Ga", "N", "Ga", "N", "Ga", "N", "Ga", "N", "Ga", "N", "Ga", "N", "Ga", "N", "Ga", "N", "Ga", "N", "Ga", "N"], "positions_A": [[1.288, -0.0, 1.783], [3.412, -0.0, 1.668], [3.922, 1.598, 0.891], [0.554, 1.726, 0.853], [1.225, 4.771, 4.529], [3.148, 4.651, 4.589], [3.957, -0.0, 3.671], [0.573, -0.0, 3.757], [1.268, 3.182, 1.794], [3.249, 3.182, 1.794], [3.922, 4.766, 0.891], [0.554, 4.638, 0.853], [1.225, 1.593, 4.529], [3.148, 1.713, 4.589], [3.845, 3.182, 3.632], [0.631, 3.182, 3.611], [6.521, -0.0, 1.772], [8.455, -0.0, 1.781], [9.025, 1.614, 0.899], [5.865, 1.6, 0.891], [6.53, 4.749, 4.51], [8.435, 4.75, 4.504], [9.013, -0.0, 3.629], [6.09, -0.0, 3.618], [6.464, 3.182, 1.805], [8.384, 3.182, 1.808], [9.025, 4.75, 0.899], [5.865, 4.764, 0.891], [6.53, 1.615, 4.51], [8.435, 1.614, 4.504], [9.06, 3.182, 3.604], [5.813, 3.182, 3.621], [1.288, 3.182, 7.2], [3.412, 3.182, 7.085], [3.922, 4.78, 6.308], [0.554, 4.908, 6.27], [1.225, 1.589, 9.946], [3.148, 1.469, 10.006], [3.957, 3.182, 9.088], [0.573, 3.182, 9.174], [1.268, 0.0, 7.212], [3.249, 0.0, 7.211], [3.922, 1.584, 6.308], [0.554, 1.456, 6.27], [1.225, 4.775, 9.946], [3.148, 4.895, 10.006], [3.845, 0.0, 9.049], [0.631, 0.0, 9.028], [6.521, 3.182, 7.189], [8.455, 3.182, 7.198], [9.025, 4.796, 6.316], [5.865, 4.782, 6.308], [6.53, 1.567, 9.927], [8.435, 1.568, 9.922], [9.013, 3.182, 9.046], [6.09, 3.182, 9.035], [6.464, 0.0, 7.222], [8.384, 0.0, 7.226], [9.025, 1.568, 6.316], [5.865, 1.582, 6.308], [6.53, 4.797, 9.927], [8.435, 4.796, 9.922], [9.06, 0.0, 9.021], [5.813, 0.0, 9.038], [1.291, 0.0, 12.672], [3.243, -0.0, 12.672], [3.881, 1.591, 11.753], [0.652, 1.591, 11.753], [1.291, 4.773, 15.428], [3.243, 4.773, 15.427], [3.881, 6.364, 14.509], [0.652, 0.0, 14.509], [1.291, 3.182, 18.183], [3.243, 3.182, 18.183], [3.881, 4.773, 17.265], [0.652, 4.773, 17.265], [1.291, 1.591, 20.939], [3.243, 1.591, 20.939], [3.881, 3.182, 20.02], [0.652, 3.182, 20.02], [1.291, 3.182, 12.672], [3.243, 3.182, 12.672], [3.881, 4.773, 11.753], [0.652, 4.773, 11.753], [1.291, 1.591, 15.428], [3.243, 1.591, 15.427], [3.881, 3.182, 14.509], [0.652, 3.182, 14.509], [1.291, 0.0, 18.183], [3.243, -0.0, 18.183], [3.881, 1.591, 17.265], [0.652, 1.591, 17.265], [1.291, 4.773, 20.939], [3.243, 4.773, 20.939], [3.881, 6.364, 20.02], [0.652, -0.0, 20.02], [6.472, 0.0, 12.672], [8.424, -0.0, 12.672], [9.062, 1.591, 11.753], [5.833, 1.591, 11.753], [6.472, 4.773, 15.428], [8.424, 4.773, 15.427], [9.062, 6.364, 14.509], [5.833, 0.0, 14.509], [6.472, 3.182, 18.183], [8.424, 3.182, 18.183], [9.062, 4.773, 17.265], [5.833, 4.773, 17.265], [6.472, 1.591, 20.939], [8.424, 1.591, 20.939], [9.062, 3.182, 20.02], [5.833, 3.182, 20.02], [6.472, 3.182, 12.672], [8.424, 3.182, 12.672], [9.062, 4.773, 11.753], [5.833, 4.773, 11.753], [6.472, 1.591, 15.428], [8.424, 1.591, 15.427], [9.062, 3.182, 14.509], [5.833, 3.182, 14.509], [6.472, 0.0, 18.183], [8.424, -0.0, 18.183], [9.062, 1.591, 17.265], [5.833, 1.591, 17.265], [6.472, 4.773, 20.939], [8.424, 4.773, 20.939], [9.062, 6.364, 20.02], [5.833, -0.0, 20.02]]}, "superlattice_after_relaxing": {"cell_A": [[10.362, 0.0, 0.0], [0.0, 6.364, 0.0], [0.0, 0.0, 21.857]], "symbols": ["In", "N", "Al", "N", "Al", "N", "In", "N", "Al", "N", "Al", "N", "Al", "N", "Al", "N", "Al", "N", "Al", "N", "Al", "N", "Al", "N", "Al", "N", "Al", "N", "Al", "N", "Al", "N", "In", "N", "Al", "N", "Al", "N", "In", "N", "Al", "N", "Al", "N", "Al", "N", "Al", "N", "Al", "N", "Al", "N", "Al", "N", "Al", "N", "Al", "N", "Al", "N", "Al", "N", "Al", "N", "Ga", "N", "Ga", "N", "Ga", "N", "Ga", "N", "Ga", "N", "Ga", "N", "Ga", "N", "Ga", "N", "Ga", "N", "Ga", "N", "Ga", "N", "Ga", "N", "Ga", "N", "Ga", "N", "Ga", "N", "Ga", "N", "Ga", "N", "Ga", "N", "Ga", "N", "Ga", "N", "Ga", "N", "Ga", "N", "Ga", "N", "Ga", "N", "Ga", "N", "Ga", "N", "Ga", "N", "Ga", "N", "Ga", "N", "Ga", "N", "Ga", "N", "Ga", "N"], "positions_A": [[1.267, -0.0, 1.761], [3.387, -0.0, 1.591], [3.93, 1.627, 0.873], [0.55, 1.747, 0.852], [1.229, 4.768, 4.534], [3.151, 4.658, 4.577], [3.938, 0.0, 3.617], [0.579, 0.0, 3.755], [1.276, 3.182, 1.805], [3.244, 3.182, 1.801], [3.93, 4.737, 0.873], [0.55, 4.617, 0.852], [1.229, 1.596, 4.534], [3.151, 1.706, 4.577], [3.846, 3.182, 3.633], [0.63, 3.182, 3.616], [6.528, 0.0, 1.797], [8.463, -0.0, 1.787], [9.024, 1.625, 0.914], [5.85, 1.602, 0.967], [6.524, 4.751, 4.519], [8.432, 4.751, 4.506], [9.016, -0.0, 3.635], [6.078, 0.0, 3.632], [6.468, 3.182, 1.844], [8.383, 3.182, 1.829], [9.024, 4.739, 0.914], [5.85, 4.762, 0.967], [6.524, 1.613, 4.519], [8.432, 1.612, 4.506], [9.059, 3.182, 3.615], [5.812, 3.182, 3.644], [1.277, 3.182, 7.246], [3.402, 3.182, 7.087], [3.916, 4.779, 6.3], [0.557, 4.9, 6.278], [1.23, 1.554, 9.971], [3.132, 1.449, 9.973], [3.95, 3.182, 9.103], [0.568, 3.182, 9.248], [1.267, 0.0, 7.21], [3.246, 0.0, 7.197], [3.916, 1.585, 6.3], [0.557, 1.464, 6.278], [1.23, 4.81, 9.971], [3.132, 4.915, 9.973], [3.852, 0.0, 9.023], [0.619, 0.0, 9.019], [6.516, 3.182, 7.187], [8.457, 3.182, 7.197], [9.026, 4.795, 6.313], [5.86, 4.78, 6.31], [6.522, 1.561, 9.903], [8.424, 1.562, 9.878], [9.011, 3.182, 9.046], [6.082, 3.182, 9.028], [6.461, 0.0, 7.21], [8.381, -0.0, 7.209], [9.026, 1.569, 6.313], [5.86, 1.584, 6.31], [6.522, 4.803, 9.903], [8.424, 4.802, 9.878], [9.058, -0.0, 8.994], [5.81, 0.0, 9.017], [1.292, 0.0, 12.695], [3.247, 0.0, 12.724], [3.875, 1.56, 11.769], [0.654, 1.571, 11.755], [1.292, 4.773, 15.425], [3.247, 4.768, 15.437], [3.889, 6.364, 14.538], [0.649, -0.0, 14.52], [1.295, 3.182, 18.155], [3.247, 3.182, 18.178], [3.887, 4.775, 17.273], [0.654, 4.779, 17.258], [1.292, 1.624, 20.92], [3.263, 1.612, 20.966], [3.886, 3.182, 20.008], [0.652, 3.182, 19.967], [1.287, 3.182, 12.657], [3.251, 3.182, 12.66], [3.875, 4.804, 11.769], [0.654, 4.793, 11.755], [1.292, 1.591, 15.425], [3.247, 1.596, 15.438], [3.883, 3.182, 14.506], [0.656, 3.182, 14.5], [1.293, -0.0, 18.188], [3.248, 0.0, 18.2], [3.887, 1.589, 17.273], [0.654, 1.585, 17.258], [1.292, 4.74, 20.92], [3.263, 4.751, 20.966], [3.877, 6.364, 20.048], [0.666, -0.0, 20.035], [6.467, 0.0, 12.646], [8.419, 0.0, 12.669], [9.063, 1.583, 11.738], [5.846, 1.587, 11.678], [6.475, 4.771, 15.417], [8.426, 4.771, 15.428], [9.06, 6.364, 14.508], [5.84, -0.0, 14.493], [6.477, 3.182, 18.183], [8.425, 3.182, 18.19], [9.063, 4.774, 17.271], [5.84, 4.775, 17.261], [6.478, 1.596, 20.958], [8.431, 1.596, 20.981], [9.062, 3.182, 20.03], [5.841, 3.182, 20.024], [6.466, 3.182, 12.63], [8.424, 3.182, 12.652], [9.063, 4.781, 11.738], [5.846, 4.777, 11.678], [6.475, 1.593, 15.417], [8.426, 1.593, 15.428], [9.063, 3.182, 14.499], [5.837, 3.182, 14.481], [6.476, -0.0, 18.195], [8.43, -0.0, 18.204], [9.063, 1.59, 17.271], [5.84, 1.589, 17.261], [6.478, 4.768, 20.958], [8.431, 4.768, 20.981], [9.065, 6.364, 20.052], [5.836, -0.0, 20.039]]}, "run_times": ["r²SCAN+rVV10 relaxation of a strained layer in VASP, 2 runs (4 to 32 atoms): 87 to 1,158 s each on 16 vCPUs (AMD EPYC, Intel Xeon).", "r²SCAN and HSE06 levels of a strained layer in VASP, 2 runs (4 to 32 atoms): 257 to 1,119 s each on 16 vCPUs (AMD EPYC).", "r²SCAN levels of a strained layer, without and with spin–orbit coupling, in VASP, 2 runs (4 to 32 atoms): 47 to 563 s each on 16 vCPUs (AMD EPYC).", "r²SCAN relaxation of the superlattice in VASP (128 atoms): 2,212 s on 60 vCPUs (AMD EPYC)."]}